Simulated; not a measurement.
{"formula": "La2O2S", "space_group": "P-3m1", "property": "phonon spectrum", "method": {"name": "harmonic phonons by finite displacements in r²SCAN", "program": "The DFT code for the forces and phonopy 4.13 for the interpolation, with our own scripts for the force constants and sums", "known_error": "In our tests of r²SCAN on insulators without moments, the highest optical frequency at Γ, without any longitudinal shift, was typically 1.3% from the measured one (91 crystals) and the entropy at 298 K 1.2% (62), with nine in ten within about 6 and 4%, but one soft polar mode was 30% too low."}, "notes": ["The force constants are from frozen waves at 13 distinct wavevectors, on a superlattice that is at least 16 Å across.", "The LO–TO splitting is from Born charges and ε∞ found by perturbation theory with r²SCAN.", "The optical frequencies at Γ are without the shift of the longitudinal modes.", "The sums over the modes are given whether or not the crystal survives to each temperature, and leave out anharmonicity and thermal expansion.", "An instability between the calculated wavevectors could be missed, as could a weak one to a uniform strain.", "The Debye temperature is that of a Debye spectrum with the same mean frequency, and can lie far from the usual one, which rests on the sound waves.", "The dispersion's lines are in the reciprocal axes of the conventional cell, and run from Γ up to the wave that doubles the primitive cell. A point with * is interpolated, which is least sure for the lowest branches, and can make a real mode imaginary. At ζ = 0 the longitudinal modes have their shift for that direction.", "The remaining notes are on the crystal's structure and ground state.", "The gap in r²SCAN is typically 20 to 30% too narrow, by our tests."], "values": {"has_imaginary_modes": false, "highest_frequency_cm-1": 522, "optical_frequencies_at_gamma_cm-1": [103, 103, 189, 189, 195, 215, 290, 290, 343, 343, 385, 408], "highest_longitudinal_frequency_at_gamma_cm-1": 521, "frequencies_at_zone_boundary_cm-1": {"A": [62, 62, 84, 84, 104, 150, 187, 187, 291, 291, 309, 342, 342, 383, 522], "L": [90, 100, 122, 124, 176, 195, 211, 212, 219, 250, 302, 305, 348, 440, 466], "M": [92, 118, 119, 127, 185, 185, 198, 204, 222, 249, 301, 311, 348, 434, 472]}, "dispersion_cm-1": {"(ζ, 0, 0)": {"ζ = 0": [0, 0, 0, 103, 103, 189, 195, 215, 215, 290, 343, 343, 385, 408, 466], "ζ = 1/8*": [34, 38, 63, 106, 118, 190, 190, 214, 216, 286, 326, 343, 376, 421, 466], "ζ = 1/4": [62, 72, 112, 117, 147, 179, 193, 212, 217, 270, 301, 346, 354, 436, 467], "ζ = 3/8*": [84, 99, 117, 137, 172, 179, 196, 207, 220, 254, 293, 329, 349, 438, 469], "ζ = 1/2": [92, 118, 119, 127, 185, 185, 198, 204, 222, 249, 301, 311, 348, 434, 472]}, "(ζ, ζ, 0)": {"ζ = 0": [0, 0, 0, 103, 103, 189, 195, 215, 215, 290, 343, 343, 385, 408, 466], "ζ = 1/6*": [75, 81, 117, 129, 152, 176, 197, 212, 214, 272, 295, 336, 355, 444, 460], "ζ = 1/4": [101, 111, 123, 153, 169, 179, 205, 209, 214, 251, 287, 314, 362, 451, 452], "ζ = 1/3*": [115, 115, 124, 164, 176, 176, 207, 207, 214, 241, 295, 295, 369, 451, 451], "ζ = 1/2": [92, 118, 119, 127, 185, 185, 198, 204, 222, 249, 301, 311, 348, 434, 472]}, "(0, 0, ζ)": {"ζ = 0": [0, 0, 0, 103, 103, 189, 189, 195, 290, 290, 301, 343, 343, 385, 521], "ζ = 1/8*": [20, 20, 32, 102, 102, 188, 188, 191, 290, 290, 302, 343, 343, 385, 521], "ζ = 1/4": [38, 38, 63, 97, 97, 178, 188, 188, 290, 290, 305, 343, 343, 384, 521], "ζ = 3/8*": [54, 54, 90, 90, 90, 161, 187, 187, 291, 291, 308, 343, 343, 384, 522], "ζ = 1/2": [62, 62, 84, 84, 104, 150, 187, 187, 291, 291, 309, 342, 342, 383, 522]}}, "density_of_states": {"bin_width_cm-1": 40, "percent_of_modes": [0, 4, 16, 9, 16, 15, 6, 10, 10, 2, 3, 9, 1, 0]}, "mean_frequency_cm-1": 235, "mean_frequency_by_element_cm-1": {"La": 138, "O": 343, "S": 213}, "debye_temperature_of_the_mean_frequency_K": 451, "widest_gap_cm-1": 0, "zero_point_energy_meV_per_atom": 43.7, "vibrational_free_energy_meV_per_atom": {"50 K": 43, "100 K": 41, "200 K": 27, "298 K": 4, "600 K": -108, "1000 K": -314}, "vibrational_entropy_J_per_K_mol_atoms": {"50 K": 1.9, "100 K": 7.5, "200 K": 18.5, "298 K": 26.8, "600 K": 43.1, "1000 K": 55.5}, "isochoric_heat_capacity_J_per_K_mol_atoms": {"50 K": 4.5, "100 K": 11.9, "200 K": 19.4, "298 K": 22.0, "600 K": 24.1, "1000 K": 24.7}, "isochoric_specific_heat_at_298_K_J_per_g_K": 0.322, "mean_on_site_force_constant_N_per_m": {"La": 183, "O": 119, "S": 90}, "rms_displacement_along_one_axis_at_298_K_Å": {"La": 0.069, "O": 0.085, "S": 0.083}, "rms_displacement_along_one_axis_at_0_K_Å": {"La": 0.032, "O": 0.059, "S": 0.051}, "rms_displacement_by_axis_at_298_K_Å": {"La": {"c": 0.068, "perpendicular to c": 0.069}, "O": {"c": 0.083, "perpendicular to c": 0.086}, "S": {"c": 0.079, "perpendicular to c": 0.085}}}, "structure": {"cell": {"a": 4.059, "c": 6.963}, "sites": [["La", "2d", "1/3", "2/3", 0.2807], ["O", "2d", "1/3", "2/3", 0.6277], ["S", "1a", 0, 0, 0]], "relaxed_in": "r²SCAN", "starting_structure": "a measured one from the Crystallography Open Database"}, "ground_state": {"method": "r²SCAN", "program": "dft", "energy_above_hull_meV_per_atom": 0, "magnetic_order": "none"}, "notes_on_the_results": {"notes": ["The zone's boundary is listed only where a wave doubles the cell. The softest mode there has 92% of its kinetic energy on La, and moves the atoms mostly perpendicular to c. La moves furthest.", "The spectrum has no gap wider than 6 cm⁻¹."]}, "run_times": {"this_property": ["r²SCAN single point, 22 runs: from 6 s (5 atoms, 192 k-points) to 34 s (10 atoms, 96 k-points) on 4 vCPUs (AMD EPYC), summing to 7.9 min.", "r²SCAN single point, 44 runs (20 atoms, 48 k-points): 13 to 51 s each on 16 vCPUs, summing to 14 min.", "r²SCAN DFPT permittivity and Born charges with their ground state (5 atoms, 144 k-points, further k-points of its own for the field's response): 10 s on 4 vCPUs (AMD EPYC).", "phonopy, phonon spectrum and thermal properties from given force constants (5 atoms): 2 s on 4 vCPUs (AMD EPYC).", "phonopy, phonon density of states from given force constants (5 atoms): 2 s on 4 vCPUs (AMD EPYC).", "phonopy, phonon dispersion from given force constants (5 atoms): 1 s on 4 vCPUs (AMD EPYC).", "Together these used 4.2 vCPU-hours."]}}